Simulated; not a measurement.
{"formula": "C9H10Cl2CuN2", "space_group": "P-1", "property": "magnetic ground state among collinear orders", "method": {"name": "r²SCAN+rVV10", "program": "dft", "known_error": "On insulators without a U in our tests, it told rightly whether a magnet has a net moment or is an antiferromagnet in 124 of 135, missed measured ordered moments by 0.4 μB on average, and gave an order to 9 of 22 that really have none. Its competing phases and elements may have used any of our builds. Put on one zero, their energies agreed within 0.13 meV per atom in nine of ten, but about one magnetic run in fifty ended in another state."}, "notes": ["The moments are spins alone, and a site's is that within a sphere whose radius is about 0.4 of its atom's shortest bond.", "A label such as N1 counts that element's sites, in the structure's order.", "r²SCAN binds monovalent Cu in halides too weakly against divalent Cu and the metal, by 0.3 to 0.5 eV for each Cu atom in our tests against measurement. So it makes the real CuCl, CuBr and CuI unstable, and halides with less Cu too stable.", "Without a U, the gap in r²SCAN+rVV10 of a compound with moments on an open d shell can be several times too narrow."], "caution": "Some of these results are doubtful; see the notes after them.", "values": {"magnetic_order": "antiferromagnetic", "kind_of_order_is_decided_in_this_method": true, "net_moment_μB_per_formula_unit": 0.0, "site_moments_μB": {"N1": [0.05, -0.05], "N2": [0.05, -0.05], "Cu": [0.59, -0.59], "Cl1": [0.07, -0.07], "Cl2": [0.08, -0.08]}, "list_of_orders": [{"order": "spins opposed in all of the Cu–Cu pairs at 5.37 Å, all at 5.57 Å, all at 5.78 Å and none at 6.62 Å", "energy_meV_per_magnetic_atom": -1.5}, {"order": "the ground state's order (spins opposed in all of the Cu–Cu pairs at 5.37 Å, all at 5.57 Å, all at 5.78 Å and all at 6.62 Å)", "energy_meV_per_magnetic_atom": -1.5}, {"order": "spins opposed in none of the Cu–Cu pairs at 5.37 Å, all at 5.57 Å, all at 5.78 Å and all at 6.62 Å", "energy_meV_per_magnetic_atom": -1.4}, {"order": "spins opposed in none of the Cu–Cu pairs at 5.37 Å, all at 5.57 Å, all at 5.78 Å and none at 6.62 Å", "energy_meV_per_magnetic_atom": -1.4}, {"order": "parallel spins", "energy_meV_per_magnetic_atom": 0}]}, "structure": {"cell": {"a": 8.037, "b": 8.083, "c": 8.806, "alpha": 103.85, "beta": 101.65, "gamma": 101.06}, "sites": [["N", "2i", 0.0594, 0.2812, 0.0497], ["N", "2i", 0.2593, 0.7295, 0.1022], ["H", "2i", 0.0808, 0.7311, 0.4173], ["H", "2i", 0.1489, 0.3211, 0.8522], ["H", "2i", 0.1607, 0.3416, 0.3769], ["H", "2i", 0.1516, 0.0506, 0.2011], ["H", "2i", 0.3358, 0.359, 0.0956], ["H", "2i", 0.3939, 0.7844, 0.5596], ["H", "2i", 0.3948, 0.4206, 0.3912], ["H", "2i", 0.3878, 0.1207, 0.2113], ["H", "2i", 0.3793, 0.1974, 0.6004], ["H", "2i", 0.4803, 0.2388, 0.8969], ["Cu", "2i", 0.1646, 0.7423, 0.8817], ["C", "2i", 0.0391, 0.296, 0.9053], ["C", "2i", 0.137, 0.7214, 0.1876], ["C", "2i", 0.1813, 0.7379, 0.3519], ["C", "2i", 0.2316, 0.2991, 0.142], ["C", "2i", 0.2691, 0.3318, 0.3225], ["C", "2i", 0.2653, 0.1556, 0.218], ["C", "2i", 0.3575, 0.7693, 0.4309], ["C", "2i", 0.4275, 0.756, 0.1772], ["C", "2i", 0.4822, 0.7787, 0.3429], ["Cl", "2i", 0.1595, 0.9384, 0.745], ["Cl", "2i", 0.3123, 0.5743, 0.7546]], "relaxed_in": "r²SCAN+rVV10", "starting_structure": "a measured one from the Crystallography Open Database"}, "ground_state": {"method": "r²SCAN+rVV10", "program": "dft", "energy_above_hull_meV_per_atom": 282}, "notes_on_the_results": {"notes": ["By their coarse meshes of k-points, the list's energies can be several meV off.", "Its volume ends 10% smaller and its cell's b ends 7% shorter than in the measured structure from which it began. The calculation leaves out thermal and zero-point expansion.", "Spins are opposed in all of the Cu–Cu pairs at 5.37 Å and in all at 5.57 Å. The spins form alternating (010) layers, 3.7 to 3.9 Å apart.", "This is the lowest state found from 22 collinear starts. The list's distances and energies, per Cu, are from rougher runs with fewer k-points, on the structure relaxed from parallel spins. With the full k-points, and relaxed only where that promised a gain, this state lies 1.5 meV per Cu below parallel spins. Relaxing this order promised next to no gain, so its structure is the one to which the parallel start relaxed. The list leaves out further states, from −1.0 up."]}}